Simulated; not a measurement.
{"formula": "Hf3TiSn2C2", "space_group": "P3m1", "property": "optical response and colour of a metal", "method": {"name": "r²SCAN", "program": "dft", "known_error": "In our tests on 21 metals, its reflectance near 633 nm missed the measured one by 4 percentage points in the median, but by 19 to 28 in copper, TiN and AuAl₂, and in an earlier test by 38 in VN."}, "notes": ["The spectrum is that of independent particles, without local fields or spin–orbit coupling. The free electrons' damping isn't calculated, but taken as 0.1 eV. The transitions between bands are smeared by 0.1 eV, and their lifetimes, which would smooth peaks and dips, are left out.", "A reflectance is a flat surface's at normal incidence, and the colour is that of its mirror reflection in daylight. They and ε are means over polarisations. The film is free-standing and has that mean ε, and the sunlight is AM1.5G. The sphere is far smaller than the wavelength, and a value for a range is a mean over photon energy.", "The lowest plasmon is taken as the first energy at which ε₁ rises through zero with an ε₂ under 2, or under 5 if that zero is sharp. The strongest peak of energy loss can lie far higher. Over 8 eV ε₁ often grazes zero, so the plasmon can be many eV wide, and another zero could have counted. Its energy hasn't been tested against measurement."], "values": {"unscreened_plasma_energy_of_free_electrons_eV": 4.92, "least_unscreened_plasma_energy_over_polarisations_eV": 3.28, "polarisation_of_plasmon_and_onset": "across c", "lowest_plasmon_eV": 17.3, "interband_onset_eV": null, "reflectance_percent": {"450 nm": 50, "550 nm": 47, "633 nm": 47, "650 nm": 47}, "permittivity_at_633_nm": {"ε1": 4.3, "ε2": 16}, "interband_ε2": {"0.5 eV": 25, "0.75 eV": 31, "1 eV": 24, "1.25 eV": 17, "1.5 eV": 16, "2 eV": 16, "3 eV": 15, "5 eV": 12}, "colour_CIELAB": {"L*": 74, "a*": 0, "b*": -2, "C*": 2}, "sunlight_absorbed_by_an_opaque_piece_percent": 46, "daylight_through_a_10_nm_film_percent": 27, "width_of_hyperbolic_range_eV": 0.0, "absorption_of_a_small_sphere_in_water_um2_per_um3": {"400 to 700 nm": 13, "700 to 1350 nm": 6.9}, "mean_interband_ε2_from_800_to_2500_nm": 23}, "structure": {"cell": {"a": 3.294, "c": 14.254}, "sites": [["Hf", "1a", 0, 0, 0], ["Hf", "1a", 0, 0, 0.3366], ["Hf", "1b", "1/3", "2/3", 0.51], ["Ti", "1b", "1/3", "2/3", 0.8378], ["Sn", "1a", 0, 0, 0.679], ["Sn", "1b", "1/3", "2/3", 0.1685], ["C", "1c", "2/3", "1/3", 0.4234], ["C", "1c", "2/3", "1/3", 0.9136]], "relaxed_in": "r²SCAN", "starting_structure": "a calculated one from the Open Quantum Materials Database"}, "ground_state": {"method": "r²SCAN", "program": "dft", "energy_above_hull_meV_per_atom": 14, "magnetic_order": "none"}, "notes_on_the_results": {"notes": ["The free electrons' plasma energy is 4.92 eV (5.6 across c and 3.3 along c). The plasmon is given for light polarised across c, where the crystal conducts best. That polarisation's ε₁ first rises through zero at 1.49 eV, but with an ε₂ of 18 that is too damped to count as a plasmon. The lowest zero that is sharp, or has little loss, is the plasmon at 17.30 eV.", "For light polarised across c, the ε₂ of the transitions between bands is already over 1 at 0.3 eV, the lowest energy that is looked at, so no onset is given. A clear window, in which it stays under 1 just above the plasmon, is looked for only where the plasmon lies under 5 eV.", "At 633 nm, depending on the polarisation, it reflects 50% across c and 40% along c, a contrast of 10 points.", "The absorption of a small sphere of it in water has no strong, clear peak between 0.5 and 5 eV, but rises to 45 μm² per μm³ by 5 eV. The sphere's plasmon needs ε₁ near −3.5 and a small ε₂.", "From 3.77 eV to 4.91 eV, ε₁ is negative for one polarisation and positive for another, and that is the widest of several such stretches. But to count as hyperbolic it has to be larger in size than ε₂ in both, and no such range is 0.05 eV wide. Within that stretch it comes nearest at 4.68 eV, where ε is −1.5 + 11i across c and 7.0 + 17i along c."]}, "run_times": {"this_property": ["r²SCAN single point with independent-particle optics (8 atoms, 441 k-points, 126 bands, k·p interpolation between the k-points): 89 s on 4 vCPUs (AMD EPYC)."]}}